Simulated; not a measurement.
{"formula": "Cu2Si", "space_group": "Cmmm", "property": "optical response and colour of a metal", "method": {"name": "r²SCAN", "program": "dft", "known_error": "In our tests on 21 metals, its reflectance near 633 nm missed the measured one by 4 percentage points in the median, but by 19 to 28 in copper, TiN and AuAl₂, and in an earlier test by 38 in VN."}, "notes": ["The spectrum is that of independent particles, without local fields or spin–orbit coupling. The free electrons' damping isn't calculated, but taken as 0.1 eV. The transitions between bands are smeared by 0.1 eV, and their lifetimes, which would smooth peaks and dips, are left out.", "A reflectance is a flat surface's at normal incidence, and the colour is that of its mirror reflection in daylight. They and ε are means over polarisations. The film is free-standing and has that mean ε, and the sunlight is AM1.5G. The sphere is far smaller than the wavelength, and a value for a range is a mean over photon energy.", "r²SCAN puts the filled d bands of Cu too high, so any transitions from them begin too low, in a true metal by some tenths of an eV.", "The lowest plasmon is taken as the first energy at which ε₁ rises through zero with an ε₂ under 2, or under 5 if that zero is sharp. The strongest peak of energy loss can lie far higher. Over 8 eV ε₁ often grazes zero, so the plasmon can be many eV wide, and another zero could have counted. Its energy hasn't been tested against measurement."], "caution": "The crystal's structure or ground state is in some doubt; see the notes after the results.", "structure": {"cell": {"a": 3.583, "b": 10.948, "c": 3.643}, "sites": [["Cu", "2a", 0, 0, 0], ["Cu", "2c", 0.5, 0, 0.5], ["Cu", "4i", 0, 0.331, 0], ["Si", "4j", 0, 0.1638, 0.5]], "relaxed_in": "r²SCAN", "starting_structure": "a calculated one from the Alexandria database"}, "values": {"unscreened_plasma_energy_of_free_electrons_eV": 7.21, "least_unscreened_plasma_energy_over_polarisations_eV": 6.89, "polarisation_of_plasmon_and_onset": "none, as they are those of the mean ε", "lowest_plasmon_eV": 18.02, "interband_onset_eV": null, "reflectance_percent": {"450 nm": 55, "550 nm": 62, "633 nm": 69, "650 nm": 70}, "permittivity_at_633_nm": {"ε1": -13, "ε2": 17}, "interband_ε2": {"0.5 eV": 42, "0.75 eV": 51, "1 eV": 45, "1.25 eV": 36, "1.5 eV": 25, "2 eV": 16, "3 eV": 14, "5 eV": 7.1}, "plasmonic_quality_−ε1/ε2_at_633_nm": 0.74, "colour_CIELAB": {"L*": 83, "a*": 1, "b*": 6, "C*": 7}, "sunlight_absorbed_by_an_opaque_piece_percent": 29, "daylight_through_a_10_nm_film_percent": 25, "width_of_hyperbolic_range_eV": 0.0, "absorption_of_a_small_sphere_in_water_um2_per_um3": {"400 to 700 nm": 16, "700 to 1350 nm": 3.0}, "mean_interband_ε2_from_800_to_2500_nm": 41}, "ground_state": {"method": "r²SCAN", "program": "dft", "energy_above_hull_meV_per_atom": 105, "magnetic_order": "none"}, "notes_on_the_results": {"notes": ["The free electrons' plasma energy is 7.21 eV (7.6 along a, 6.9 along b and 7.2 along c). With the transitions between bands, the lowest plasmon lies at 18.02 eV, where the mean ε₁ rises through zero and ε₂, with the free electrons' part, is 0.59.", "The mean ε₂ of the transitions between bands is already over 1 at 0.3 eV, the lowest energy that is looked at, so no onset is given. A clear window, in which it stays under 1 just above the plasmon, is looked for only where the plasmon lies under 5 eV.", "The absorption of a small sphere of it in water has no strong, clear peak between 0.5 and 5 eV, but rises to 72 μm² per μm³ by 5 eV. The sphere's plasmon needs ε₁ near −3.5 and a small ε₂.", "The remaining notes are on the crystal's structure and ground state.", "Another structure of this formula, one from Alexandria in space group P-62m, lies 9 meV per atom below the crystal."]}, "run_times": {"this_property": ["r²SCAN single point with independent-particle optics (6 atoms, 768 k-points, 67 bands, k·p interpolation between the k-points): 46 s on 4 vCPUs (Intel Xeon)."]}}